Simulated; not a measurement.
{"formula": "La3Ni8Ag", "space_group": "R3m", "property": "orbital make-up of the electronic states", "method": {"name": "r²SCAN, with Löwdin's projections of the states", "program": "our DFT code", "known_error": "In our tests on 61 crystals, our DFT code and VASP agreed within 0.05 eV on a centre and 1 point on a share nine times in ten, but another choice of orbitals often changes a share by 10 to 60% of itself, and typically moves a centre by 0.1 eV, or by 0.3 for an early metal's d and 0.7 for a metal's p."}, "notes": ["Our DFT code projects the states on free atoms' orbitals, made orthogonal by Löwdin's method, and our own script averages over energy, so counts and shares are approximate.", "A shell's centre is the mean energy of the middle 80% of its filled states, over all its element's atoms, and its marks are the means around their 10% and 90% points. Its count includes its share of the bonds, so a formally empty shell has one too.", "Energies are from the Fermi level, and states are counted down to −12 eV, or −17 for La 5d. A shell may have gaps between its marks, so its centre is a mean and needn't be a level. Weight in a distant band can pull a mark far out, and the centre too.", "Densities of states are of both spins, and are converged to about 5%, except beside narrow peaks and in dips. Those at the Fermi level are averaged over about 0.1 eV, so beside a steep edge they take in its tail.", "The rest of the states lies in shells that aren't named, such as most elements' outer s, or in no orbital, as between the atoms. Most metals' empty p shells aren't projected on, so their neighbours' counts and shares take in part of that weight.", "The d shell of La is wide enough to take in part of the neighbours' states, so its weight in the filled states and at the Fermi level can be too high.", "The f shell of La is empty in the free atom, so its count is mixed in from other states, and its weight in the filled states and at the Fermi level depends much on the projection."], "structure": {"cell": {"a": 5.056, "c": 25.102}, "sites": [["La", "3a", 0, 0, 0], ["La", "3a", 0, 0, 0.1283], ["La", "3a", 0, 0, 0.5136], ["Ni", "3a", 0, 0, 0.3175], ["Ni", "3a", 0, 0, 0.8186], ["Ni", "9b", 0.1686, 0.8314, 0.3997], ["Ni", "9b", 0.1676, 0.8324, 0.903], ["Ag", "3a", 0, 0, 0.6339]], "relaxed_in": "r²SCAN", "starting_structure": "a calculated one from the Alexandria database"}, "values": {"filled_shells": {"La 5d": {"electrons_per_atom": 2.7, "centre_eV": -2.76, "lower_mark_eV": -5.0, "upper_mark_eV": -0.8}, "La 4f": {"electrons_per_atom": 0.3, "centre_eV": -1.82, "lower_mark_eV": -3.6, "upper_mark_eV": -0.6}, "Ni 3d": {"electrons_per_atom": 8.9, "centre_eV": -1.71, "lower_mark_eV": -2.9, "upper_mark_eV": -0.7}, "Ag 4d": {"electrons_per_atom": 9.7, "centre_eV": -5.03, "lower_mark_eV": -5.5, "upper_mark_eV": -3.4}}, "states_at_the_fermi_level_per_eV_per_atom": 0.55, "mean_states_per_eV_per_atom_in_ranges_from_the_fermi_level": {"−1.5 to 0 eV": 1.94, "−0.3 to 0 eV": 0.79, "0 to 0.3 eV": 0.47, "0 to 1.5 eV": 0.62}, "shares_at_the_fermi_level_percent": {"Ni 3d": 69, "La 5d": 14, "La 4f": 1, "the rest": 15}, "states_at_the_fermi_level_per_eV_per_atom_of_its_element": {"La 5d": 0.32, "La 4f": 0.033, "Ni 3d": 0.57, "Ag 4d": 0.024}}, "ground_state": {"method": "r²SCAN", "program": "our DFT code", "energy_above_hull_meV_per_atom": 40, "magnetic_order": "none"}, "notes_on_the_results": {"notes": ["Within 1.5 eV of the Fermi level the density of states, per eV and atom and averaged over about 0.1 eV, is highest (3.76) at −1.00 eV. It stays above half of that from −2.63 to −0.68 eV, which reaches beyond those 1.5 eV. Within 1.5 eV of the Fermi level it is lowest (0.38) at +0.30 eV."]}, "run_times": {"this_property": ["Our DFT code, r²SCAN single point with density of states (12 atoms, 8×8×8 k-mesh, 15×15×15 k-mesh for the density of states): 69 s on 16 vCPUs (AMD EPYC)."]}}